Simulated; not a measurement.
{"formula": "BaIrP", "space_group": "P2_13", "property": "dilute substitutional solute", "of": {"solute": "Cu"}, "method": {"name": "r²SCAN supercell, relaxed in a fixed cell and corrected for its strain", "program": "dft", "known_error": "In pure non-magnetic metals, plain r²SCAN missed 22 measured heats of solution by 0.13 eV on average and up to 0.5, 32 changes of volume by 0.6 Å³ and up to 3.8, with transition metals' the worst, and 18 bindings with a vacancy by 0.07 eV and up to 0.2, and all three heats at saturation were 0.3 to 0.7 eV too high; no compound was checked."}, "notes": ["One atom of Cu took the place of one of Ir or P or Ba in a supercell of 48 atoms that repeats every 11.3 Å, and the atoms were relaxed in the fixed cell. Each of three unlike sites was calculated.", "The values leave out spin–orbit coupling.", "The remaining notes are on the crystal's structure and ground state.", "A real form can lie above another if it is made at high pressure or temperature. DFT can also misrank two forms, as r²SCAN puts rutile above anatase, and hcp Co above bcc."], "caution": "Some of these results are doubtful; see the notes after them.", "structure": {"cell": {"a": 6.501}, "sites": [["Ba", "4a", 0.1203, 0.1203, 0.1203], ["Ir", "4a", 0.8475, 0.8475, 0.8475], ["P", "4a", 0.4029, 0.4029, 0.4029]], "relaxed_in": "r²SCAN", "starting_structure": "a calculated one from the Materials Project"}, "values": {"replaces": "Ir", "heat_of_solution_from_its_element_eV": -0.04, "chemical_potential_of_the_replaced_atom_for_that_heat_from_its_element_eV": -0.79, "heat_of_solution_at_saturation_eV": 0.13, "change_of_volume_Å3_per_solute_atom": -0.4}, "ground_state": {"method": "r²SCAN", "program": "dft", "energy_above_hull_meV_per_atom": 19, "magnetic_order": "none"}, "notes_on_the_results": {"notes": ["Its heat of solution on Ir is −0.04 eV, counted from fcc Cu (space group Fm-3m), so dissolving it gives off heat. That is for the growth of the host that favours the solute most, with a chemical potential, counted from the element at 0 K, of −0.79 eV for Ir, in equilibrium with solid BaIr₂P₂ from Alexandria and solid Ba₅P₄ from the Materials Project. The heat would be 1.21 eV on P and 2.39 eV on Ba, in the growth that favours each. So those differences needn't be site preferences. The Cu prefers the site of Ir to that of Ba by 2.43 eV where the host is grown poorest in Ir, the site of Ir to that of P by 0.82 eV where it is poorest in P, and the site of Ir to that of P by 1.23 eV where it is poorest in Ba. At saturation the heat on Ir is 0.13 eV, with chemical potentials, counted from the elements at 0 K, of 0.00 eV for Cu and −0.61 eV for Ir, in equilibrium with solid BaCuP from the Materials Project. The higher the heat at saturation, the less dissolves.", "With the Cu on Ir, relaxing moves the nearest atoms: 3 P by 0.05 Å outwards. The Cu stays on the site, and as nearest neighbours has 3 P at 2.37 Å. By the cell's stress and the host's bulk modulus, each atom of Cu would shrink the crystal by 0.4 Å³, or 2% of a mean atom's volume. The Cu has next to no moment.", "On P the Cu would change the volume by +6.6 Å³, and has 3 Ir at 2.51 Å. On Ba it would change the volume by −9.0 Å³, ends 1.17 Å off the site, and has 2 P at 2.56 to 2.89 Å, 2 Ir at 2.62 Å and 1 Ba at 3.02 Å.", "No site between the atoms was calculated. Each cell was relaxed again after the Cu had been pushed 0.3 Å off its place, so that no symmetry could hold it. That lowered the cell's energy by 0.30 eV for the lone Cu on Ba, and the results above are for that form. A lower form may still have been missed. Zero-point motion and the entropy of vibrations are left out.", "The remaining notes are on the crystal's structure and ground state.", "The crystal lies 19 meV per atom above another structure of this formula, one built by analogy with a form of BaPdP, in space group Cmce."]}, "run_times": {"this_property": ["Choice of a supercell: 3 s on 16 vCPUs (AMD EPYC).", "r²SCAN single point, 3 runs (12 atoms, 500 k-points): 25 to 27 s each on 4 vCPUs (AMD EPYC), summing to 78 s.", "r²SCAN single point, 8 runs (48 atoms): from 45 s (3×3×3 k-mesh, spin-polarised) to 3.5 min (5×5×5 k-mesh) on 16 vCPUs (AMD EPYC), summing to 12 min.", "r²SCAN relaxation in a fixed cell, 10 runs (48 atoms, 3×3×3 k-mesh): from 25 s (4 steps) to 2.2 min (9 steps) on 16 vCPUs (AMD EPYC), summing to 9.4 min.", "Together these used 5.8 vCPU-hours.", "Its runs, timed or not, include those on the perfect crystal, but not any shared ones behind its elements' energies and its competing phases."]}}